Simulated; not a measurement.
{"formula": "BaBe2VF8", "space_group": "R-3", "property": "relaxed structure and formation energy", "method": {"name": "r²SCAN+U (U = 1 eV on V)", "program": "dft", "known_error": "On oxides and halides with a U in our tests, it missed measured formation enthalpies by 0.03 eV per atom and volumes by 1% on average. Its competing phases and elements may have used any of our builds. Put on one zero, their energies agreed within 0.13 meV per atom in nine of ten, but about one magnetic run in fifty ended in another state."}, "notes": ["A learned potential took the relaxation's first steps, and DFT finished it. No distortion of lower symmetry was looked for, except any that an order of spins or orbitals brings, so the crystal may be unstable against one.", "The hull is built from a list of measured and predicted phases of these elements, in the same method. Most of those were relaxed by a learned potential and then loosely by DFT, which in a few left the potential's cell as it was.", "The energies of the metals with a U, and of O₂, F₂ and Cl₂, each have a shift that is fitted to measured formation enthalpies.", "In our tests on fluorides of Cr and Co, the method favoured the metal's higher valence by about 0.2 eV per metal atom, which bears on the energy above the hull.", "A label such as F1 counts that element's sites, in the structure's order.", "The formation energy is relative to bcc Ba, hcp Be, V's fitted energy and F₂'s fitted energy.", "Our list of phases has no other structure of this formula, so none was compared.", "In our tests on five chlorides and bromides, the gap in r²SCAN with a U was up to 1.5 eV too narrow. We have tested no fluoride, whose gap may be several eV too narrow.", "r²SCAN+U can choose the wrong magnetic order, or give one to a crystal that really has none."], "caution": "Some of these results are doubtful; see the notes after them.", "structure": {"cell": {"a": 4.87, "c": 21.319}, "sites": [["Ba", "3a", 0, 0, 0], ["Be", "6c", 0, 0, 0.2456], ["V", "3b", 0, 0, 0.5], ["F", "6c", 0, 0, 0.3186], ["F", "18f", 0.006, 0.307, 0.2254]], "relaxed_in": "r²SCAN+U (U = 1 eV on V)", "before_relaxation": {"source": "a calculated one from the Alexandria database", "space_group": "R-3", "cell": {"a": 4.95, "c": 21.848}, "sites": [["Ba", "3a", 0, 0, 0], ["Be", "6c", 0, 0, 0.2454], ["V", "3b", 0, 0, 0.5], ["F", "6c", 0, 0, 0.3174], ["F", "18f", 0.009, 0.3065, 0.2256]]}}, "values": {"formation_energy_eV_per_atom": -3.598, "energy_above_hull_meV_per_atom": 9, "band_gap_eV": 3.71, "gap_is_direct": true, "least_direct_gap_eV": 3.71, "density_g_per_cm3": 4.08, "volume_Å3_per_atom": 12.16, "magnetic_order": "ferromagnetic", "kind_of_order_is_decided_in_this_method": false, "net_moment_μB_per_formula_unit": 3.0, "dimensions_of_bonding": 3, "is_polar": false, "nearest_neighbours_Å": {"Be–F": 1.54, "V–F": 2.09, "Ba–F": 2.83}, "neighbours": {"Ba": "12 F (6 at 2.83 and 6 at 2.87 Å) [BaF₁₂ cuboctahedron]", "Be": "4 F (3 at 1.54 and 1 at 1.56 Å) [BeF₄ tetrahedron, angles 106 to 113°]", "V": "6 F at 2.09 Å [VF₆ octahedron]", "F1": "1 Be at 1.56 Å and 3 Ba at 2.83 Å", "F2": "1 Be at 1.54 Å, 1 V at 2.09 Å and 1 Ba at 2.87 Å"}, "shortest_distances_of_other_pairs_Å": {"Be–V": 3.28, "Ba–Be": 3.38}, "lowest_mixture_of_other_formulas": [{"formula": "BaBeF4", "space_group": "Pnma", "share_of_atoms": 0.5, "formation_energy_eV_per_atom": -3.955, "structure_is_from": "the Materials Project"}, {"formula": "BeF2", "space_group": "P3_121", "share_of_atoms": 0.25, "formation_energy_eV_per_atom": -3.517, "structure_is_from": "the Materials Project"}, {"formula": "VF2", "space_group": "P4_2/mnm", "share_of_atoms": 0.25, "formation_energy_eV_per_atom": -2.998, "structure_is_from": "the Materials Project"}], "energy_above_that_mixture_meV_per_atom": 9}, "notes_on_the_results": {"notes": ["Another state ties with parallel spins, which are shown by convention.", "The lowest orders that were compared lie within 1 meV per magnetic atom of each other, so in this method the crystal would order only below about 10 K, if at all, unless other pairs of spins couple more strongly.", "Through its 12 F, Ba shares edges with 6 Ba and 6 Be, and corners with 6 V. Through its 4 F, Be shares edges with 3 Ba, and corners with 3 V. Through its 6 F, V shares corners with 6 Ba and 6 Be.", "The magnetic order is undecided, since the lowest states are too close to rank with confidence.", "The gap depends on the order: in r²SCAN+U and on the same k-points, another state, with opposed spins and no net moment, has a gap that is 0.16 eV wider.", "Occupations of the d shells' natural orbitals, out of 1 for each spin, with U = 1 eV on V: V, majority 1.00 × 3, 0.10 × 2 and minority 0.09 × 2, 0.03 × 3.", "The band gap is direct, at Γ. Both edges of the gap belong to the majority spin. The valence bands are as high at the zone-boundary point k = (0, 0, 1.5), to within 0.01 eV. Here k is in the reciprocal axes of the conventional cell."]}, "run_times": {"relaxation_and_ground_state": ["The learned potential PET-OMat, first guess at the structure, which DFT may not use (12 atoms): 11 s on 4 vCPUs (AMD EPYC).", "r²SCAN+U single point, 7 runs: from 8 s (12 atoms, 81 k-points, light settings) to 19 s (12 atoms, 81 k-points, spin-polarised) on 4 vCPUs (Intel Xeon), summing to 92 s.", "r²SCAN+U single point, 4 runs (spin-polarised): from 4 s (12 atoms, 256 k-points) to 31 s (24 atoms, 128 k-points) on 16 vCPUs, summing to 46 s.", "r²SCAN+U relaxation (12 atoms, 81 k-points, spin-polarised, 7 steps): 13 s on 16 vCPUs (Intel Xeon).", "r²SCAN+U single point with band energies, 2 runs (12 atoms, 256 k-points, spin-polarised): 12 s (bands at 7 k-points) and 20 s (bands at 68 k-points) on 16 vCPUs (Intel Xeon).", "Together these used 31 vCPU-minutes."]}}